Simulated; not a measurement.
{"formula": "Zn2VO4", "space_group": "Imma", "property": "electronic permittivity and Born charges", "method": {"name": "HSE06 perturbation theory, with the ions held, on the structure from r²SCAN+U (U = 1 eV on V), in its magnetic order and averaged over that order's domains", "program": "dft", "known_error": "In our tests of HSE06 on 15 magnetic insulators, beside four in which it gave no value or didn't finish, the electronic permittivity was typically 6% from the measured one, and no crystal's mean error was much over 10%, except in two compounds of Eu, whose values were 20 and 51% too high."}, "notes": ["The indices and the reflectance, at normal incidence, hold well below the gap and above the vibrations, and the polarisability is by Clausius and Mossotti's relation. A single permittivity is a mean over directions, and the single index and the reflectance follow from the mean electronic permittivity. The principal indices are listed lowest first, and the birefringence is their spread.", "Tensors have x along a and y in the plane of a and b, and a Born tensor is that of the atom at its site's listed position, with a row for each direction of the field. An element's sites are numbered in the structure's order.", "The structure's stability wasn't tested in HSE06.", "The remaining notes are on the crystal's structure and ground state.", "r²SCAN+U can choose the wrong magnetic order, or give one to a crystal that really has none.", "A U can give moments to a compound with one d electron that really has none, as it does the metal SrVO₃, and VO₂, whose ions really pair."], "caution": "Some of these results are doubtful; see the notes after them.", "structure": {"cell": {"a": 5.929, "b": 5.934, "c": 8.405}, "sites": [["Zn", "4a", 0, 0, 0], ["Zn", "4e", 0, 0.25, 0.6173], ["V", "4c", 0.25, 0.25, 0.25], ["O", "8h", 0, 0.0259, 0.2535], ["O", "8i", 0.2387, 0.25, 0.0271]], "relaxed_in": "r²SCAN+U (U = 1 eV on V)", "starting_structure": "a calculated one from the Materials Project"}, "values": {"electronic_permittivity": 4.68, "refractive_index": 2.16, "principal_refractive_indices": [2.03, 2.2, 2.251], "birefringence": 0.221, "reflectance_below_the_gap": 0.135, "electronic_polarisability_Å3_per_formula_unit": 9.72, "electronic_permittivity_tensor": [[4.84, 0, 0], [0, 4.12, 0], [0, 0, 5.07]], "born_charges_e": [{"site": "Zn1", "mean": 2.27, "tensor": [[2.2, 0, 0], [0, 2.29, 0.78], [0, 1.29, 2.34]]}, {"site": "Zn2", "mean": 2.45, "tensor": [[2.01, 0, 0], [0, 2.68, 0], [0, 0, 2.66]]}, {"site": "V", "mean": 4.94, "tensor": [[5.79, 0, 0.29], [0, 3.09, 0], [0.23, 0, 5.94]]}, {"site": "O1", "mean": -2.4, "tensor": [[-2.89, 0, 0], [0, -2.43, 0.11], [0, 0.25, -1.89]]}, {"site": "O2", "mean": -2.43, "tensor": [[-2.11, 0, 0.11], [0, -1.59, 0], [-0.03, 0, -3.58]]}]}, "ground_state": {"method": "r²SCAN+U", "program": "dft", "energy_above_hull_meV_per_atom": 20, "magnetic_order": "antiferromagnetic"}, "notes_on_the_results": {"notes": ["Where the gap without exact exchange is narrow or closed, as it is here, HSE06's electronic permittivity can be far off."]}, "run_times": {"this_property": ["HSE06 single point (28 atoms, 30 k-points, spin-polarised): 5.4 min on 16 vCPUs (AMD EPYC).", "HSE06 DFPT permittivity and Born charges with their ground state (28 atoms, 30 k-points, spin-polarised): 28 min on 32 vCPUs (AMD EPYC).", "Together these used 16 vCPU-hours."]}}